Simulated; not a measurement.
{"formula": "SrPt2Ge2", "space_group": "I4/mmm", "property": "orbital make-up of the electronic states", "method": {"name": "r²SCAN, with Löwdin's projections of the states", "program": "our DFT code", "known_error": "In our tests on 61 crystals, our DFT code and VASP agreed within 0.05 eV on a centre and 1 point on a share nine times in ten, but another choice of orbitals often changes a share by 10 to 60% of itself, and typically moves a centre by 0.1 eV, or by 0.3 for an early metal's d and 0.7 for a metal's p."}, "notes": ["Our DFT code projects the states on free atoms' orbitals, made orthogonal by Löwdin's method, and our own script averages over energy, so counts and shares are approximate.", "A shell's centre is the mean energy of the middle 80% of its filled states, over all its element's atoms, and its marks are the means around their 10% and 90% points. Its count includes its share of the bonds, so a formally empty shell has one too.", "Energies are from the Fermi level, and states are counted down to −12 eV, or −17 for Ge 4s and Ge 4p. A shell may have gaps between its marks, so its centre is a mean and needn't be a level. Weight in a distant band can pull a mark far out, and the centre too.", "Densities of states are of both spins, and are converged to about 5%, except beside narrow peaks and in dips. Those at the Fermi level are averaged over about 0.1 eV, so beside a steep edge they take in its tail.", "The rest of the states lies in shells that aren't named, such as most elements' outer s, or in no orbital, as between the atoms. Most metals' empty p shells aren't projected on, so their neighbours' counts and shares take in part of that weight.", "The empty d shell of Sr is projected on for the shares, and not for the counts.", "The d shell of Sr is wide enough to take in part of the neighbours' states, so its weight at the Fermi level can be too high.", "These states are calculated without spin–orbit coupling, which would split Pt 5d."], "structure": {"cell": {"a": 4.403, "c": 30.758}, "sites": [["Sr", "2a", 0, 0, 0], ["Sr", "4e", 0, 0, 0.3319], ["Pt", "4e", 0, 0, 0.2097], ["Pt", "8g", 0, 0.5, 0.0844], ["Ge", "4d", 0, 0.5, 0.25], ["Ge", "4e", 0, 0, 0.1268], ["Ge", "4e", 0, 0, 0.4548]], "relaxed_in": "r²SCAN", "starting_structure": "a calculated one from the Materials Cloud three-dimensional crystals database, as copied in the data set Massive Atomic Diversity"}, "values": {"filled_shells": {"Pt 5d": {"electrons_per_atom": 9.1, "centre_eV": -3.72, "lower_mark_eV": -5.6, "upper_mark_eV": -1.8}, "Ge 4s": {"electrons_per_atom": 1.5, "centre_eV": -9.0, "lower_mark_eV": -10.9, "upper_mark_eV": -2.3}, "Ge 4p": {"electrons_per_atom": 3.0, "centre_eV": -3.69, "lower_mark_eV": -6.4, "upper_mark_eV": -0.5}}, "states_at_the_fermi_level_per_eV_per_atom": 0.47, "mean_states_per_eV_per_atom_in_ranges_from_the_fermi_level": {"−1.5 to 0 eV": 0.47, "−0.3 to 0 eV": 0.49, "0 to 0.3 eV": 0.46, "0 to 1.5 eV": 0.38}, "shares_at_the_fermi_level_percent": {"Ge 4p": 37, "Pt 5d": 31, "Sr 4d": 18, "Ge 4s": 4, "the rest": 9}, "states_at_the_fermi_level_per_eV_per_atom_of_its_element": {"Sr 4d": 0.42, "Pt 5d": 0.36, "Ge 4s": 0.053, "Ge 4p": 0.44}}, "ground_state": {"method": "r²SCAN", "program": "our DFT code", "energy_above_hull_meV_per_atom": 33, "magnetic_order": "none"}, "notes_on_the_results": {"notes": ["Within 1.5 eV of the Fermi level the density of states, per eV and atom and averaged over about 0.1 eV, is highest (0.74) at −0.55 eV. It stays above half of that from −0.88 to +0.62 eV. Within 1.5 eV of the Fermi level it is lowest (0.28) at −1.15 eV.", "The remaining notes are on the crystal's structure and ground state.", "The crystal lies 33 meV per atom above another structure of this formula, one built by analogy with a form of CaPt₂Ge₂, in space group P2_1/c."]}, "run_times": {"this_property": ["Our DFT code, r²SCAN single point with density of states, 2 runs (15 atoms, 8×8×8 k-mesh, 15×15×15 k-mesh for the density of states): 65 to 66 s each on 16 vCPUs (AMD EPYC).", "Of these, the runs added for the analysis of the shells (methods run: r²SCAN) used 17 vCPU-minutes.", "Of these, the runs added for the analysis of the Fermi level (methods run: r²SCAN) used 18 vCPU-minutes.", "A calculation may also rest on runs that weren't added for it."]}}